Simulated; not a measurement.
{"formula": "NaLaSn2Se4", "space_group": "P2/m", "property": "relaxed structure and formation energy", "method": {"name": "r²SCAN+rVV10", "program": "dft"}, "notes": ["A learned potential took the relaxation's first steps, and DFT finished it. No distortion of lower symmetry was looked for, except any that an order of spins or orbitals brings, so the crystal may be unstable against one.", "The values with spin–orbit coupling rest on a further run, with no atom moved. All the others leave it out.", "The hull is built from a list of measured and predicted phases of these elements, in the same method. Most of those were relaxed by a learned potential and then loosely by DFT, which in a few left the potential's cell as it was.", "A label such as Sn1 counts that element's sites, in the structure's order.", "Our list of phases has no other structure of this formula, so none was compared.", "The gap in r²SCAN+rVV10 is typically 20 to 30% too narrow, by our tests."], "values": {"formation_energy_eV_per_atom": -1.172, "energy_above_hull_meV_per_atom": 74, "cohesive_energy_eV_per_atom": 4.06, "band_gap_eV": 1.17, "gap_is_direct": true, "least_direct_gap_eV": 1.17, "density_g_per_cm3": 5.38, "volume_Å3_per_atom": 27.61, "magnetic_order": "none", "formation_energy_with_spin_orbit_eV_per_atom": -1.165, "band_gap_with_spin_orbit_eV": 1.11, "least_direct_gap_with_spin_orbit_eV": 1.11, "dimensions_of_bonding": 3, "is_polar": false, "nearest_neighbours_Å": {"La–Se": 2.97, "Na–Se": 2.99, "Sn–Se": 3.01}, "neighbours": {"Na": "6 Se (2 at 2.99 and 4 at 3.05 Å) [NaSe₆ octahedron]", "La": "6 Se (2 at 2.97 and 4 at 3.02 Å) [LaSe₆ octahedron]", "Sn1": "6 Se (2 at 3.03 and 4 at 3.05 Å) [SnSe₆ octahedron]", "Sn2": "6 Se (2 at 3.01 and 4 at 3.02 Å) [SnSe₆ octahedron]", "Se1": "1 Na at 2.99 Å, 3 Sn (1 at 3.01 and 2 at 3.05 Å) and 2 La at 3.02 Å", "Se2": "1 La at 2.97 Å, 3 Sn (2 at 3.02 and 1 at 3.03 Å) and 2 Na at 3.05 Å"}, "lowest_mixture_of_other_formulas": [{"formula": "SnSe", "space_group": "Pnma", "share_of_atoms": 0.5, "formation_energy_eV_per_atom": -0.478, "structure_is_from": "the Materials Project"}, {"formula": "NaLaSe2", "space_group": "R-3m", "share_of_atoms": 0.5, "formation_energy_eV_per_atom": -2.013, "structure_is_from": "the Materials Project"}], "energy_above_that_mixture_meV_per_atom": 74}, "structure": {"cell": {"a": 7.253, "b": 4.283, "c": 7.509, "beta": 108.73}, "sites": [["Na", "1a", 0, 0, 0], ["La", "1e", 0.5, 0.5, 0], ["Sn", "1f", 0, 0.5, 0.5], ["Sn", "1g", 0.5, 0, 0.5], ["Se", "2m", 0.2521, 0, 0.7529], ["Se", "2n", 0.255, 0.5, 0.2504]], "relaxed_in": "r²SCAN+rVV10", "before_relaxation": {"source": "a calculated one from the Alexandria database", "space_group": "P2/m", "cell": {"a": 7.338, "b": 4.324, "c": 7.564, "beta": 108.69}, "sites": [["Na", "1a", 0, 0, 0], ["La", "1e", 0.5, 0.5, 0], ["Sn", "1f", 0, 0.5, 0.5], ["Sn", "1g", 0.5, 0, 0.5], ["Se", "2m", 0.2545, 0, 0.7541], ["Se", "2n", 0.257, 0.5, 0.2502]]}}, "notes_on_the_results": {"notes": ["Through its 6 Se, Na shares edges with 2 Na, 4 La and 6 Sn, and corners with 6 Sn. Through its 6 Se, La shares edges with 4 Na, 2 La and 6 Sn, and corners with 6 Sn. Through its 6 Se, Sn1 shares edges with 4 Na, 2 La and 6 Sn, and corners with 6 La. Through its 6 Se, Sn2 shares edges with 2 Na, 4 La and 6 Sn, and corners with 6 Na.", "The formation energy is relative to bcc Na, double hcp La, grey Sn and trigonal Se.", "No moments survive from a start with parallel spins.", "The band gap is direct, at the zone-boundary point k = (0, 0, 0.5). Here k is in the reciprocal axes of the conventional cell."], "on_the_method": {"known_error": "On compounds with a large volume per atom in our tests, it missed measured formation enthalpies by 0.06 eV per atom and volumes by 1.7% on average. Its competing phases and elements may have used any of our builds. Put on one zero, their energies agreed within 0.13 meV per atom in nine of ten, but about one magnetic run in fifty ended in another state."}}, "run_times": {"relaxation_and_ground_state": ["The learned potential PET-MAD, first guess at the structure, which DFT may not use (8 atoms): 14 s on 4 vCPUs (AMD EPYC).", "r²SCAN+rVV10 single point, 3 runs (8 atoms): from 9 s (32 k-points) to 24 s (48 k-points, spin-polarised) on 4 vCPUs (Intel Xeon), summing to 56 s.", "r²SCAN+rVV10 relaxation (8 atoms, 48 k-points, 5 steps): 23 s on 4 vCPUs (Intel Xeon).", "r²SCAN+rVV10 single point with band energies (8 atoms, 48 k-points, bands at 109 k-points): 11 s on 16 vCPUs (Intel Xeon).", "r²SCAN+rVV10 single point with band energies (8 atoms, 48 k-points, bands at 28 k-points): 15 s on 4 vCPUs (Intel Xeon).", "r²SCAN+rVV10+SOC single point with band energies (8 atoms, 32 k-points, bands at 12 k-points): 8 s on 16 vCPUs (Intel Xeon).", "Together these used 12 vCPU-minutes."]}}